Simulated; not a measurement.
{"formula": "BaSm2PtO5", "space_group": "P4/mbm", "property": "large polarons", "method": {"name": "r²SCAN, by Fröhlich's model and Feynman's solution of it, from the band masses, the Born charges and the vibrations at Γ", "program": "our DFT code", "known_error": "In our tests on six simple semiconductors and halides, the electrons' coupling lay within 20% of the value that follows from measurements in five (listed by Devreese, arXiv:cond-mat/0004497) and was half of it in CuCl (whose measured phonon we took from memory), and holes, edges of d or f bands and compounds of Pb, Bi or Po weren't tested; none of those tests used our PAW files with 4f in the core."}, "notes": ["Spin–orbit coupling is left out. Where an edge is made of the levels of Pt, other than s levels, it can change that carrier's mass severalfold, and the other values change with the mass.", "With 4f held in the core, the band edges are those of the other electrons, and the real crystal may have a 4f level between them.", "Masses are in electron masses, at the polar phonons' energy from each band edge, and α is the Fröhlich coupling. The model leaves out short-range forces, which can trap a carrier whatever its α.", "Here k is in the reciprocal vectors of the cell that is given.", "The remaining notes are on the crystal's structure and ground state.", "Sm is calculated as trivalent, with its 4f electrons held in the core, so their moment and levels are left out. Its PAW file is pslibrary's, regenerated with an added f projector that was set by agreement with VASP.", "Sm's empty 4f level may really lie below the conduction band, and narrow the gap.", "The gap in r²SCAN is usually too narrow, unless a real 4f level lies inside it.", "With spin–orbit coupling a gap in r²SCAN is usually too narrow, so it needn't be nearer the real one than the gap without.", "The ground state's values with spin–orbit coupling are our DFT code's without it, plus the changes that VASP finds in r²SCAN, since our DFT code can't add it with our PAW files that hold 4f electrons in the core."], "caution": "The crystal's structure or ground state is in some doubt; see the notes after the results.", "structure": {"cell": {"a": 6.683, "c": 5.915}, "sites": [["Ba", "2a", 0, 0, 0], ["Sm", "4h", 0.1734, 0.6734, 0.5], ["Pt", "2d", 0, 0.5, 0], ["O", "2b", 0, 0, 0.5], ["O", "8k", 0.3603, 0.8603, 0.256]], "relaxed_in": "r²SCAN", "starting_structure": "a measured one from the Crystallography Open Database"}, "values": {"electron_frohlich_coupling": 2.26, "electron_polaron_binding_meV": 108, "electron_polaron_mass_m_e": 1.1, "hole_frohlich_coupling": 4.39, "hole_polaron_binding_meV": 219, "hole_polaron_mass_m_e": 8.1, "mean_longitudinal_polar_phonon_meV": 47}, "ground_state": {"method": "r²SCAN", "program": "our DFT code", "energy_above_hull_meV_per_atom": 0, "magnetic_order_without_4f_moments": "none"}, "notes_on_the_results": {"notes": ["ε∞ is 5.17 and ε₀ is 23.3, and 1/ε∞ − 1/ε₀, as a mean over directions, is 0.151. The longitudinal polar modes that screen most lie between 18 and 86 meV. One mean stands for them only roughly.", "Electrons, at M: the conductivity mass is 0.72, and α uses ⟨√m⟩² = 0.71, over 2 bands. Summed over the polar modes, α is 2.26, and with a mean phonon of 47 meV the length √(ħ/2mω) is 10.7 Å. The polaron is bound by 108 meV, and its mass is 1.1. The bands' mixing, which is left out, would make the polaron heavier. Another valley at a point near k = (0.25, 0.25, 0.5), 0.10 eV further from the gap, is left out.", "Holes, at Z: the conductivity mass is 2.3, and α uses ⟨√m⟩² = 2.7. Summed over the polar modes, α is 4.39, and with a mean phonon of 47 meV the length √(ħ/2mω) is 5.5 Å. The polaron is bound by 219 meV, and its mass is 8.1. With the band's anisotropy, the coupling adds to the polaron's mass, to first order, as α = 5.20 would in a round band. By direction and band, the masses run from about 1.2 to 5.9 or more, so one mass stands for them only roughly. So heavy a carrier, with so short a length, may really be a small polaron, which this model doesn't describe. The band is no ellipsoid, and by a rough estimate its warping could change the polaron's mass by a tenth to a fifth. Another valley at M, 0.15 eV further from the gap, is left out.", "Each band within 0.12 eV of an edge is calculated out to 0.4 Å⁻¹ from it, and interpolated smoothly between the calculated directions. The conductivity mass is from the carriers' mean squared speed in those bands, by Boltzmann's weights. Their kT is set to two fifths of the phonons' energy, so that a parabolic band's current would be carried at that energy.", "For the coupling and the range of masses, a band is taken as a parabola in each direction, which understates α and the polaron's mass where it flattens further out. Where it doesn't reach the phonons' energy, the parabola is fitted where it comes nearest to that, and is rough. In the coupling, a split-off band counts by its Boltzmann factor at 300 K, or is left out if it's over 0.04 eV away and flat in some direction. A polaron's mass is the conductivity mass times the factor that Feynman's whole solution gives for the ellipsoid that best fits its band.", "The remaining notes are on the crystal's structure and ground state.", "The ground state's band edges weren't searched for again with spin–orbit coupling, so its gap with that may be too wide."]}, "run_times": {"this_property": ["Our DFT code, r²SCAN DFPT Γ-point phonons, permittivity and Born charges with their ground state (18 atoms, 36 k-points, 128-point k-mesh for the field's response in a reduced basis): 4.1 min on 16 vCPUs (AMD EPYC).", "Our DFT code, r²SCAN single point with band energies, 2 runs (18 atoms, 36 k-points, bands at 49 k-points): 9 to 10 s each on 16 vCPUs (Intel Xeon).", "Our DFT code, r²SCAN single point with band energies, 5 runs (18 atoms, 36 k-points): from 4 s (bands at 3 k-points) to 6 s (bands at 10 k-points) on 4 vCPUs (AMD EPYC), summing to 25 s.", "Together these used 73 vCPU-minutes."]}}